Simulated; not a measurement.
{"formula": "Zr2Te", "space_group": "Pnma", "property": "surface energy and work function", "of": {"face": "(1 0 1)", "termination": "Zr, with Zr at 0.51 Å and 2 Te at 0.61 Å beneath it as cut"}, "method": {"name": "r²SCAN on a slab", "program": "dft", "known_error": "In our r²SCAN tests, work functions were 0.2 eV too low on average and up to 0.7 (37 faces of 16 crystals), and five elements' mean surface energies within 21% of measurement; compounds' are untested."}, "notes": ["The surface stress is rough: in our test on one face of a metal, it went from 0.8 to 1.9 N/m with the mesh and the thickness.", "The cut breaks 20.5 Zr–Zr (3.22 to 3.72 Å) and 16.0 Zr–Te (2.86 to 3.14 Å) bonds per nm², for the two new faces together.", "The slab is bare and stoichiometric. A learned potential (PET-OMat) chose its cut and starting positions, from which r²SCAN relaxed it. A reconstruction may have been missed, and no other thickness was tried.", "The values leave out spin–orbit coupling."], "values": {"surface_energy_J_per_m2": 1.3, "work_function_eV": 3.29, "tensile_surface_stress_averaged_over_directions_N_per_m": 0.6, "outer_atoms_move_out_from_slab_middle_A": {"Zr": -0.35}}, "structure": {"cell": {"a": 20.027, "b": 3.863, "c": 10.722}, "sites": [["Zr", "4c", 0.0154, 0.25, 0.1089], ["Zr", "4c", 0.1043, 0.25, 0.8533], ["Zr", "4c", 0.1586, 0.25, 0.5425], ["Zr", "4c", 0.276, 0.25, 0.2487], ["Zr", "4c", 0.3545, 0.25, 0.5788], ["Zr", "4c", 0.4673, 0.25, 0.8891], ["Te", "4c", 0.1306, 0.25, 0.2808], ["Te", "4c", 0.2395, 0.25, 0.9636], ["Te", "4c", 0.4271, 0.25, 0.1617]], "relaxed_in": "r²SCAN", "starting_structure": "a calculated one from the Materials Project", "slab": {"atoms": 72, "thickness_A": 18.9, "surface_cell": {"a": 3.86, "b": 22.72, "gamma": 90.0}}}, "ground_state": {"method": "r²SCAN", "program": "dft", "energy_above_hull_meV_per_atom": 1, "magnetic_order": "none"}, "notes_on_the_results": {"notes": ["Another cut of this face gives 1.25 J/m²."]}, "run_times": {"this_property": ["The learned potential PET-OMat, first guess at the structure, which DFT may not use (36 atoms): 10 s on 4 vCPUs (AMD EPYC).", "The learned potential PET-OMat, screening and relaxations of candidate slabs, 4 runs: from 45 s (at most 112 atoms, 1 face) to 5.9 min (at most 112 atoms, 12 faces) on 16 vCPUs (AMD EPYC), summing to 10 min.", "r²SCAN relaxation in a fixed cell, 5 runs (cell with vacuum): from 83 s (36 atoms, 40 k-points, 5 steps) to 3.8 min (72 atoms, 20 k-points, 7 steps) on 16 vCPUs (AMD EPYC), summing to 12 min.", "r²SCAN single point, 8 runs: from 68 s (36 atoms, 42 k-points, cell with vacuum) to 2.5 min (72 atoms, 42 k-points, cell with vacuum) on 16 vCPUs (AMD EPYC), summing to 12 min.", "Together these used 9.2 vCPU-hours.", "These runs were for 5 cuts of its faces together."]}}